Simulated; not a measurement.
{"step": "CH2C(CH)OH* → CH2C(CH)O* + H*", "face": "Ru(10-15)", "about": "Part of a network of reactions for the thermal atomic layer deposition of Ru on itself. The slab was cut from the crystal at rev-vdW-DF2's lattice (a = 2.711, c = 4.276 Å), and is 7.2 Å thick, with its lowest 50% of atoms held. It has narrow (0001) terraces, between steps of both close-packed sorts. In rev-vdW-DF2's tests of this slab with Cl, CO and an adatom, a finer k-mesh than the energies' moved an energy of adsorption by up to 0.01 eV (0.6%), a wider cell (where the site was the same) by 0.01 eV (0.6%), and more held layers by 0.13 eV (7.0%), where the percentages are of those energies' mean size.", "method": "Plane-wave PAW DFT in our DFT code. rev-vdW-DF2 made the structures and vibrations, from starts that learned potentials proposed, and r²SCAN+rVV10, optB88-vdW and RPBE are single points on those structures. optB88-vdW is close kin to rev-vdW-DF2, so their agreement shows little, and RPBE has no dispersion, so it binds large fragments too weakly. A star marks what is adsorbed. Each fragment is alone in its cell on a clean face, where a film that grows is crowded and rough. Energies are electronic, with no zero-point energy unless they say so. The slab is Ru80, with its lowest 40 atoms held, in a cell of 1.35 nm² by 22.5 Å, with a dipole correction. Its k-mesh is 2×2 shifted for structures and 3×3 for energies, which are extrapolated from a Gaussian smearing of 0.2 eV. Each energy had a search for lower electronic states. rev-vdW-DF2's also tested for a magnet, and the other methods have spin only where it found one. Wavenumbers are with the slab held still, so by the reduced mass the stretch of a bond to one of its atoms is too low, by up to about half where that atom is much the lighter. Reactants and products are each at their lowest found, and apart, from runs that aren't among those timed here. Atoms count as bonded within 1.22 times the sum of their covalent radii plus 0.1 Å, and hollows of different stacking aren't told apart.", "search": "The learned potential PET-MAD began 18 scans and 40 guesses with the bonds half made, and refined the lowest, which it also tried at 24 other places. Another learned potential climbed from 32 copies of the lowest tops. DFT tried 3 of the lowest paths, and a lower one may exist. Moves between sites and conformers are taken to be faster than the step. One calculator jumped between all these structures, which is the likely cause of any warning on its trajectory's energy.", "known_errors": ["Against 15 barriers of small molecules on Ru, Rh, Ir and NiAl, derived from measurements (three are those of functionals that match molecular beams, one of them RPBE), the mean absolute error was 0.41 eV (46% of the mean size) in rev-vdW-DF2, 0.50 (55%) in r²SCAN+rVV10, 0.35 (39%) in optB88-vdW and 0.16 (18%) in RPBE. On average rev-vdW-DF2 put the 7 from the gas 0.56 eV (77%) too low, the 5 splittings on the surface 0.29 eV (31%) too low and the 3 recombinations 0.28 eV (22%) too high. In rev-vdW-DF2, 29 differences between them of over 0.2 eV (0.87 on average) were 58% off, and 86% had the right sign. So rev-vdW-DF2 missed our pass mark (0.2 eV and 25%, with differences under 50% off and 85% right in sign). RPBE met it. Trends between faces are barely tested. No measured case had a halogen, a precursor or a large ligand, or was on Mo or a silicide.", "A random 162 steps were searched again on PET-MAD alone, about three times as hard and from another seed. In rev-vdW-DF2 its top was over 0.1 eV lower (about 14% of a typical barrier) in 24, and that much higher in 11. Only 10 of the lower ones were converged saddles that lead to the products, and those were at most 0.5 eV lower.", "As a test of the program alone, VASP made r²SCAN+rVV10 single points on the same structures for 1099 steps of smaller fragments without spin. Its barriers differed from our DFT code's by a mean 0.004 eV (0.6% of their mean size), and by at most 0.03."], "outcome": "The top is a saddle that was converged on DFT's forces, with a negative curvature along its mode. DFT relaxations from its two sides gave the structures before and after it. Those could stop at 0.05 eV/Å, so either may be a shelf and no true minimum.", "top_above_the_reactants_eV": {"rev-vdW-DF2": 0.39, "r²SCAN+rVV10": 0.44, "optB88-vdW": 0.41, "RPBE": 0.45, "range": "0.06 eV, 14% of their mean size (0.05 eV without RPBE)"}, "reaction_energy_eV": {"rev-vdW-DF2": -0.83, "r²SCAN+rVV10": -0.93, "optB88-vdW": -0.76, "RPBE": -0.84, "range": "0.17 eV, 20% of their mean size (0.17 eV without RPBE)", "signs": "agree"}, "rates": {"about": "By transition-state theory, at kT/h over the highest in free energy of the top and the two sides, with no tunnelling, diffusion or count of equivalent paths. Where two fragments meet, a constant is per site, and is to be multiplied by both coverages. The adsorbate's atoms vibrate harmonically on a rigid slab, with imaginary modes and those under 50 cm⁻¹ raised to that, which understates the entropy of what is loosely bound.", "°C": [200, 300, 400], "forward": {"rev-vdW-DF2_zero_point_change_to_the_top_eV": -0.17, "rev-vdW-DF2_prefactor_over_the_top_at_300_°C_per_s": "6.6e+12", "log10_rate_constant_per_s": {"rev-vdW-DF2": [10.4, 10.9, 11.2], "r²SCAN+rVV10": [9.9, 10.5, 10.9], "optB88-vdW": [10.2, 10.7, 11.1], "RPBE": [9.9, 10.4, 10.8], "range": [0.5, 0.5, 0.4], "range_without_RPBE": [0.5, 0.4, 0.3]}}, "backward": {"rev-vdW-DF2_zero_point_change_to_the_top_eV": -0.01, "rev-vdW-DF2_prefactor_over_the_top_at_300_°C_per_s": "1.0e+13", "log10_rate_constant_per_s": {"rev-vdW-DF2": [0.1, 2.4, 4.0], "r²SCAN+rVV10": [-1.6, 1.0, 2.8], "optB88-vdW": [0.6, 2.8, 4.3], "RPBE": [-0.6, 1.8, 3.5], "range": [2.2, 1.8, 1.5], "range_without_RPBE": [2.2, 1.8, 1.5]}}}, "in_rev-vdW-DF2": {"apart": {"CH2C(CH)OH*": "C to 3 Ru; C to 1 Ru (×2); O to 1 Ru", "CH2C(CH)O*": "C to 3 Ru; H to 1 Ru; C to 2 Ru; C to 1 Ru; O to 1 Ru", "H*": "H to 2 Ru"}, "along_the_path": {"before": {"eV_against_the_top_on_the_structures_mesh": -0.38, "parting_O7–H8_Å": 1.01, "bonded": "C to 3 Ru; C to 1 Ru (×2); O to 1 Ru"}, "top": {"eV_against_the_top_on_the_structures_mesh": 0.0, "parting_O7–H8_Å": 1.36, "bonded": "C to 3 Ru; C to 1 Ru; O to 1 Ru"}, "after": {"eV_against_the_top_on_the_structures_mesh": -0.74, "parting_O7–H8_Å": 2.44, "bonded": "C to 3 Ru; C to 1 Ru (×2); O to 1 Ru; H to 3 Ru"}}, "at_the_top": {"bonds_to_the_slab_Å": {"C1–Ru(s)": [2.05, 2.18, 2.41], "C4–Ru(s)": [2.15], "O7–Ru(s)": [2.27]}, "own_bonds_Å": {"C1–H2": 1.13, "C1–C3": 1.45, "C3–C4": 1.44, "C4–H5": 1.1, "C4–H6": 1.1, "C3–O7": 1.35}, "bader_charge_e": -0.78, "bader_charges_e": {"C1": -0.39, "H2": 0.01, "C3": 0.53, "C4": -0.16, "H5": 0.05, "H6": 0.03, "O7": -1.03, "H8": 0.17}, "work_function_eV": {"clean": 4.87, "with_it": 4.68}, "d_band_centre_of_the_bonded_atoms_when_clean_eV": -1.45, "largest_move_of_a_slab_atom_Å": 0.13, "wavenumbers_cm-1": "1296i 113 189 229 272 347 387 498 560 593 648 693 841 852 874 932 973 1122 1237 1293 1403 2625 2983 3064", "structure_Å": "C1 0.00 0.00 0.52; H2 -0.40 0.90 1.06; C3 1.25 -0.43 1.11; C4 2.18 0.46 1.76; H5 2.85 0.01 2.49; H6 1.77 1.43 2.06; O7 1.54 -1.75 1.09; H8 0.51 -2.22 0.34; Ru(s) 0.90 0.34 -1.44; Ru(s) -1.46 1.44 -0.74; Ru(s) -1.14 -1.26 -0.64; Ru(s) 3.27 0.61 -0.09; Ru(s) 3.44 -2.11 -0.10"}}, "run_times": ["a search for a fragment's poses with the learned potential PET-MAD (88 atoms): 424 s on 16 vCPUs (AMD EPYC).", "a search for a step's saddles with the learned potential PET-MAD (88 atoms): 1,554 s on 16 vCPUs (Intel Xeon).", "rev-vdW-DF2 search for a saddle and its ends in our DFT code, with the learned potential PET-MAD choosing the steps (88 atoms): 862 s on 16 vCPUs (AMD EPYC).", "rev-vdW-DF2 relaxation of a slab in our DFT code (80 atoms): 45 s on 16 vCPUs (AMD EPYC).", "rev-vdW-DF2 single point on a slab in our DFT code, with a search for lower electronic states, 3 runs (80 to 88 atoms): 29 to 428 s each on 16 vCPUs (AMD EPYC).", "r²SCAN+rVV10 single point on a slab in our DFT code, with a search for lower electronic states, 2 runs (80 to 88 atoms): 156 to 234 s each on 16 vCPUs (AMD EPYC).", "optB88-vdW single point on a slab in our DFT code, with a search for lower electronic states, 2 runs (80 to 88 atoms): 54 to 61 s each on 16 vCPUs (AMD EPYC).", "RPBE single point on a slab in our DFT code, with a search for lower electronic states, 2 runs (80 to 88 atoms): 37 to 95 s each on 16 vCPUs (AMD EPYC).", "searches for saddles and their ends with a learned potential, and not DFT (88 atoms): 12 s on one shared H100.", "rev-vdW-DF2 force constants of an adsorbate by finite differences in our DFT code, 2 runs (88 atoms): 604 to 1,112 s each on 16 vCPUs (AMD EPYC, Intel Xeon)."]}